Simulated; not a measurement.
{"formula": "Co3Ni4Rh", "space_group": "C2/m", "property": "orbital make-up of the electronic states", "method": {"name": "r²SCAN, with Löwdin's projections of the states", "program": "our DFT code", "known_error": "In our tests on 61 crystals, our DFT code and VASP agreed within 0.05 eV on a centre and 1 point on a share nine times in ten, but another choice of orbitals often changes a share by 10 to 60% of itself, and typically moves a centre by 0.1 eV, or by 0.3 for an early metal's d and 0.7 for a metal's p."}, "notes": ["Our DFT code projects the states on free atoms' orbitals, made orthogonal by Löwdin's method, and our own script averages over energy, so counts and shares are approximate.", "A shell's centre is the mean energy of the middle 80% of its filled states, over all its element's atoms, and its marks are the means around their 10% and 90% points. Its count includes its share of the bonds, so a formally empty shell has one too.", "Energies are from the Fermi level, and states are counted down to −12 eV. A shell may have gaps between its marks, so its centre is a mean and needn't be a level. Weight in a distant band can pull a mark far out, and the centre too.", "Densities of states are of both spins, and are converged to about 5%, except beside narrow peaks and in dips. Those at the Fermi level are averaged over about 0.1 eV, so beside a steep edge they take in its tail.", "The rest of the states lies in shells that aren't named, such as most elements' outer s, or in no orbital, as between the atoms. Most metals' empty p shells aren't projected on, so their neighbours' counts and shares take in part of that weight.", "The remaining notes are on the crystal's structure and ground state.", "r²SCAN puts the magnetic metals Cr, Fe and Co too low in energy beside many of their compounds, so one that has been made can seem unstable, most of all where that element is among its competing phases.", "r²SCAN can give a metal moments that are too large, or that the real one lacks, and can choose the wrong order."], "caution": "The crystal's structure or ground state is in some doubt; see the notes after the results.", "structure": {"cell": {"a": 16.921, "b": 2.519, "c": 4.313, "beta": 104.48}, "sites": [["Co", "2a", 0, 0, 0], ["Co", "4i", 0.2501, 0, 0.2492], ["Ni", "4i", 0.1285, 0, 0.4631], ["Ni", "4i", 0.3729, 0, 0.0324], ["Rh", "2d", 0, 0.5, 0.5]], "relaxed_in": "r²SCAN", "starting_structure": "a calculated one from the Alexandria database"}, "values": {"filled_shells": {"Co 3d": {"electrons_per_atom": 7.7, "centre_eV": -2.9, "lower_mark_eV": -5.0, "upper_mark_eV": -0.8}, "Ni 3d": {"electrons_per_atom": 8.8, "centre_eV": -2.36, "lower_mark_eV": -4.4, "upper_mark_eV": -0.8}, "Rh 4d": {"electrons_per_atom": 8.3, "centre_eV": -3.38, "lower_mark_eV": -5.7, "upper_mark_eV": -0.8}}, "states_at_the_fermi_level_per_eV_per_atom": 0.95, "mean_states_per_eV_per_atom_in_ranges_from_the_fermi_level": {"−1.5 to 0 eV": 1.45, "−0.3 to 0 eV": 1.02, "0 to 0.3 eV": 0.94, "0 to 1.5 eV": 0.93}, "shares_at_the_fermi_level_percent": {"Ni 3d": 45, "Co 3d": 38, "Rh 4d": 8, "the rest": 9}, "states_at_the_fermi_level_per_eV_per_atom_of_its_element": {"Co 3d": 0.95, "Ni 3d": 0.85, "Rh 4d": 0.64}}, "ground_state": {"method": "r²SCAN", "program": "our DFT code", "energy_above_hull_meV_per_atom": 52, "magnetic_order": "ferromagnetic"}, "notes_on_the_results": {"notes": ["Within 1.5 eV of the Fermi level the density of states, per eV and atom and averaged over about 0.1 eV, is highest (2.45) at −1.40 eV. Within 1.5 eV of the Fermi level it is lowest (0.38) at the upper end of that range.", "The remaining notes are on the crystal's structure and ground state.", "The ground state leaves out spin–orbit coupling, which is strong on Rh, and can change or remove the moments, and with them the order and any gap."]}, "run_times": {"this_property": ["Our DFT code, r²SCAN single point with density of states (8 atoms, 1,764 k-points, 10,816-point k-mesh for the density of states, spin-polarised): 4.5 min on 16 vCPUs (AMD EPYC)."]}}